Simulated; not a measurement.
{"formula": "AuRhTe4", "space_group": "P2/m", "property": "optical response and colour of a metal", "method": {"name": "r²SCAN+rVV10", "program": "dft", "known_error": "In our tests on 21 metals, its reflectance near 633 nm missed the measured one by 4 percentage points in the median, but by 19 to 28 in copper, TiN and AuAl₂, and in an earlier test by 38 in VN."}, "notes": ["The spectrum is that of independent particles, without local fields or spin–orbit coupling. The free electrons' damping isn't calculated, but taken as 0.1 eV. The transitions between bands are smeared by 0.1 eV, and their lifetimes, which would smooth peaks and dips, are left out.", "A reflectance is a flat surface's at normal incidence, and the colour is that of its mirror reflection in daylight. They and ε are means over polarisations. The film is free-standing and has that mean ε, and the sunlight is AM1.5G. The sphere is far smaller than the wavelength, and a value for a range is a mean over photon energy.", "The lowest plasmon is taken as the first energy at which ε₁ rises through zero with an ε₂ under 2, or under 5 if that zero is sharp. The strongest peak of energy loss can lie far higher. Over 8 eV ε₁ often grazes zero, so the plasmon can be many eV wide, and another zero could have counted. Its energy hasn't been tested against measurement."], "caution": "The crystal's structure or ground state is in some doubt; see the notes after the results.", "structure": {"cell": {"a": 5.271, "b": 4.034, "c": 7.429, "beta": 89.43}, "sites": [["Au", "1a", 0, 0, 0], ["Rh", "1f", 0, 0.5, 0.5], ["Te", "2m", 0.2855, 0, 0.6191], ["Te", "2n", 0.2277, 0.5, 0.1796]], "relaxed_in": "r²SCAN+rVV10", "starting_structure": "a guess, made by putting other elements into another crystal's structure, and relaxing or resizing it with learned potentials"}, "values": {"unscreened_plasma_energy_of_free_electrons_eV": 2.12, "least_unscreened_plasma_energy_over_polarisations_eV": 1.33, "polarisation_of_plasmon_and_onset": "in the direction in which the crystal conducts best", "lowest_plasmon_eV": 18.17, "interband_onset_eV": null, "reflectance_percent": {"450 nm": 53, "550 nm": 58, "633 nm": 56, "650 nm": 55}, "permittivity_at_633_nm": {"ε1": 8.6, "ε2": 26}, "interband_ε2": {"0.5 eV": 8.8, "0.75 eV": 15, "1 eV": 29, "1.25 eV": 31, "1.5 eV": 26, "2 eV": 27, "3 eV": 16, "5 eV": 6.3}, "colour_CIELAB": {"L*": 80, "a*": -2, "b*": 3, "C*": 4}, "sunlight_absorbed_by_an_opaque_piece_percent": 45, "daylight_through_a_10_nm_film_percent": 18, "width_of_hyperbolic_range_eV": 0.0, "absorption_of_a_small_sphere_in_water_um2_per_um3": {"400 to 700 nm": 13, "700 to 1350 nm": 3.1}, "mean_interband_ε2_from_800_to_2500_nm": 23}, "ground_state": {"method": "r²SCAN+rVV10", "program": "dft", "energy_above_hull_meV_per_atom": 0, "magnetic_order": "none"}, "notes_on_the_results": {"notes": ["The free electrons' plasma energy is 2.12 eV (2.5 along b, 2.3 at 37° from a and 1.3 at 38° from c). The plasmon is given for light polarised in the direction in which the crystal conducts best. That polarisation's ε₁ first rises through zero at 0.37 eV, but with an ε₂ of 16 that is too damped to count as a plasmon. The lowest zero that is sharp, or has little loss, is the plasmon at 18.17 eV.", "Up to 8 eV, the mean ε₂ of the transitions between bands has a local peak of 31 at 1.2 eV. For light polarised in the direction in which the crystal conducts best, the ε₂ of the transitions between bands is already over 1 at 0.3 eV, the lowest energy that is looked at, so no onset is given. A clear window, in which it stays under 1 just above the plasmon, is looked for only where the plasmon lies under 5 eV.", "At 633 nm, by axis, ε is −1.7 + 28i along b, 6.4 + 25i at 33° from a and 21 + 26i at 34° from c. Depending on the polarisation, the reflectance runs from 53 to 60%, a contrast of 7 points.", "The absorption of a small sphere of it in water has no strong, clear peak between 0.5 and 5 eV, but rises to 86 μm² per μm³ by 5 eV. The sphere's plasmon needs ε₁ near −3.5 and a small ε₂.", "From 5.99 eV to 7.23 eV, ε₁ is negative for one polarisation and positive for another, and that is the widest of several such stretches. But to count as hyperbolic it has to be larger in size than ε₂ in both, and no such range is 0.05 eV wide. Within that stretch it comes nearest at 6.78 eV, where ε is −1.1 + 6.6i along b and 0.72 + 4.3i at 19° from a.", "The remaining notes are on the crystal's structure and ground state.", "Learned potentials relaxed some other structures of this formula and put them higher, and DFT didn't calculate them, so one may still be lower."]}, "run_times": {"this_property": ["r²SCAN+rVV10 single point with independent-particle optics (6 atoms, 378 k-points, 49 empty bands, k·p interpolation between the k-points): 33 min on 4 vCPUs (AMD EPYC)."]}}